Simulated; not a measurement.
{"formula": "IrSiS", "space_group": "P2_1/c", "property": "point defect", "of": {"defect": "Si vacancy"}, "method": {"name": "HSE06 supercell at one k-point, with the atoms held where r²SCAN left them after a search in PBEsol, and corrected for its size, with a higher spin's energy counted from its closed shell's by a second code", "program": "VASP 6.6.1, with our DFT code for the band gap and the permittivities, our DFT code for the energy of a higher spin against its closed shell, and pydefect 0.10.1 for the correction", "known_error": "This sort of defect wasn't checked systematically, but donors' levels deeper than 0.1 eV were 0.3 eV from measured ones on average, and anion vacancies' 0.5 eV. None of those checks against measurement had a state whose energy was counted from its closed shell's by a second code, as one is here."}, "notes": ["Charges from +2 to −4 were calculated, in a supercell of 72 atoms whose images lie 11.2 Å apart. There, at one mean-value k-point, away from Γ, VASP relaxed 18 defect structures with PBEsol, and then, with r²SCAN, the best at each charge that the defect held. A relaxation stops, often at its first step in the second functional, once it is predicted to gain under 4 meV more in the first or 8 meV in the second, and that gain is counted. One that runs out of steps may have up to 50 meV left. The size correction (after Kumagai and Oba) uses a static permittivity of 15.9 to 17.2 by axis.", "The remaining notes are on the crystal's structure and ground state.", "The gap in r²SCAN is typically 20 to 30% too narrow, by our tests."], "caution": "Some of these results are doubtful; see the notes after them.", "structure": {"cell": {"a": 5.861, "b": 5.896, "c": 5.954, "beta": 111.6}, "sites": [["Ir", "4e", 0.2283, 0.005, 0.2079], ["Si", "4e", 0.1606, 0.1304, 0.8164], ["S", "4e", 0.3392, 0.6126, 0.1355]], "relaxed_in": "r²SCAN", "starting_structure": "a guess, made by putting other elements into another crystal's structure, and relaxing or resizing it with learned potentials"}, "values": {"host_band_gap_eV": 1.81, "stable_charges": null, "transition_levels": [{"charges": "+1/0", "above_valence_band_eV": null, "below_conduction_band_eV": null}, {"charges": "0/-1", "above_valence_band_eV": 0.75, "below_conduction_band_eV": 1.06}, {"charges": "-1/-2", "above_valence_band_eV": 1.23, "below_conduction_band_eV": 0.58}, {"charges": "-2/-3", "above_valence_band_eV": 1.75, "below_conduction_band_eV": 0.06}]}, "ground_state": {"method": "r²SCAN", "program": "our DFT code", "energy_above_hull_meV_per_atom": 0, "magnetic_order": "none"}, "notes_on_the_results": {"notes": ["VASP then ran HSE06 on six of the defect's structures and on the perfect cell, with the atoms held. Those are the states that were stable in r²SCAN or might become so, and the hybrid hasn't tested any other charge. The valence-band top is the perfect cell's highest level, moved by r²SCAN's step from its k-point to the true top, and the gap of 1.8 eV is HSE06's by our DFT code. These values leave out spin–orbit coupling, which narrows the ground state's gap by 0.08 eV.", "The level (0/−1) lies 0.75 eV above the valence-band top and 1.06 eV below the conduction-band bottom. (−1/−2) lies 1.23 eV above the valence-band top and 0.58 eV below the conduction-band bottom. (−2/−3) lies 1.75 eV above the valence-band top and 0.06 eV below the conduction-band bottom.", "At a charge of 0, with two unpaired electrons and 66% of the atoms' spin on two Ir, its nearest S (at first 2.27 Å away) moves about 0.1 Å inwards, and its 3 nearest Ir (at first 2.32 to 2.37 Å away) move by under 0.05 Å on average. At a charge of −1, with one unpaired electron and 71% of the atoms' spin on two Ir, its nearest S (at first 2.27 Å away) moves about 0.1 Å inwards, and its 3 nearest Ir (at first 2.32 to 2.37 Å away) move about 0.1 Å outwards. At a charge of +1, with one unpaired electron and 57% of the atoms' spin on one Ir and one S, its nearest S (at first 2.27 Å away) moves by under 0.05 Å on average, and its 3 nearest Ir (at first 2.32 to 2.37 Å away) move by up to 0.1 Å outwards and 0.2 Å inwards. At a charge of −2, with two unpaired electrons and 64% of the atoms' spin on two Ir, its nearest S (at first 2.27 Å away) moves about 0.1 Å inwards, and its 3 nearest Ir (at first 2.32 to 2.37 Å away) move about 0.1 Å outwards. At a charge of −3, with one unpaired electron and 63% of the atoms' spin on one Ir, its nearest S (at first 2.27 Å away) moves about 0.05 Å inwards, and its 3 nearest Ir (at first 2.32 to 2.37 Å away) move about 0.1 Å outwards.", "Where a closed shell's last filled and first empty orbitals lay close in energy and were at least partly localised, our DFT code relaxed it in r²SCAN both without spin and as a triplet. For the charge of −2, where they lay 0.62 eV apart, the triplet lies 0.13 eV higher than the closed shell. So the spin at −2 is unsure in r²SCAN. Our DFT code then ran HSE06 on both spins, each held at its own structure in r²SCAN. The higher spin's energy is VASP's for the closed shell plus our DFT code's difference, and its atoms' spins are our DFT code's, by Hirshfeld's partition. In HSE06 the triplet at −2 is 0.01 eV lower than the closed shell, and takes its place. That is too near for HSE06 to settle the spin. No state with opposed spins and no net moment was sought.", "This method has missed carriers that trap themselves on low-spin Co in its oxides, so it may miss one on Ir here, and a level near a band edge may in truth be deeper. That near the conduction-band bottom, and at so high a charge, (−2/−3) may not lie in the gap at all, given the error of the correction for the cell's size.", "Each charge's spin was chosen at a k-point that splits degenerate levels, and in PBEsol unless another came close there or a triplet was run as above, so a higher one may be the true one.", "In r²SCAN another spin lay about as low at a charge of 0. The hybrid wasn't run with that spin, so such a charge may be more stable than it seems here.", "Separate calculations, on this crystal or similar ones, suggest that, at a charge of +2, the vacancy may have a lower structure than this search found, in which an atom of another element has left its own site for the empty one. So the values that this is estimated to change most aren't given, and others may be off by some tenths of an eV. The other values and notes are for the structures that were found, which may persist behind a barrier that wasn't calculated."]}, "run_times": {"this_property": ["Our DFT code, r²SCAN single point (12 atoms, 48 k-points): 5 s on 4 vCPUs (AMD EPYC).", "Our DFT code, HSE06 single point with band energies (12 atoms, 80 k-points, bands at 7 k-points): 2.7 min on 16 vCPUs (Intel Xeon).", "Our DFT code, r²SCAN single point with band energies (12 atoms, 96 k-points, bands at 4 k-points): 16 s on 4 vCPUs (Intel Xeon).", "Our DFT code, r²SCAN DFPT Γ-point phonons, permittivity and Born charges with their ground state (12 atoms, 128 k-points, further k-points of its own for the field's response): 1.7 min on 16 vCPUs (AMD EPYC).", "pydefect, finite-size charge corrections, 31 runs: 1 to 3 s each on 4 vCPUs (AMD EPYC), summing to 72 s.", "Our DFT code, r²SCAN relaxation of a supercell's atoms, to compare its spins, 4 runs (71 atoms, 1 k-point): from 2.1 min (3 steps) to 11 min (spin-polarised, 5 steps) on 4 vCPUs (Intel Xeon), summing to 27 min.", "Our DFT code, HSE06 single point of a supercell, to compare its spins, 2 runs (71 atoms, 1 k-point): 4.0 min and 7.1 min (spin-polarised) on 4 vCPUs (Intel Xeon).", "Its runs, timed or not, include those on the perfect crystal, and the semilocal search for the defect's structures."]}}